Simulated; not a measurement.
{"formula": "LaGaAl", "space_group": "C2/m", "property": "optical response and colour of a metal", "method": {"name": "r²SCAN", "program": "dft", "known_error": "In our tests on 21 metals, its reflectance near 633 nm missed the measured one by 4 percentage points in the median, but by 19 to 28 in copper, TiN and AuAl₂, and in an earlier test by 38 in VN."}, "notes": ["The spectrum is that of independent particles, without local fields or spin–orbit coupling. The free electrons' damping isn't calculated, but taken as 0.1 eV. The transitions between bands are smeared by 0.1 eV, and their lifetimes, which would smooth peaks and dips, are left out.", "A reflectance is a flat surface's at normal incidence, and the colour is that of its mirror reflection in daylight. They and ε are means over polarisations. The film is free-standing and has that mean ε, and the sunlight is AM1.5G. The sphere is far smaller than the wavelength, and a value for a range is a mean over photon energy.", "r²SCAN misplaces the f levels of La, so the transitions from or to them are unreliable.", "The lowest plasmon is taken as the first energy at which ε₁ rises through zero with an ε₂ under 2, or under 5 if that zero is sharp. The strongest peak of energy loss can lie far higher. Over 8 eV ε₁ often grazes zero, so the plasmon can be many eV wide, and another zero could have counted. Its energy hasn't been tested against measurement."], "structure": {"cell": {"a": 10.926, "b": 4.377, "c": 7.335, "beta": 126.97}, "sites": [["La", "4i", 0.0571, 0, 0.3271], ["Ga", "4i", 0.3086, 0, 0.2443], ["Al", "4i", 0.3488, 0, 0.9145]], "relaxed_in": "r²SCAN", "starting_structure": "a guess, made by putting other elements into another crystal's structure, and relaxing or resizing it with learned potentials"}, "values": {"unscreened_plasma_energy_of_free_electrons_eV": 2.76, "least_unscreened_plasma_energy_over_polarisations_eV": 2.49, "polarisation_of_plasmon_and_onset": "in the direction in which the crystal conducts best", "lowest_plasmon_eV": 12.94, "interband_onset_eV": null, "reflectance_percent": {"450 nm": 56, "550 nm": 57, "633 nm": 56, "650 nm": 56}, "permittivity_at_633_nm": {"ε1": 1.2, "ε2": 25}, "interband_ε2": {"0.5 eV": 61, "0.75 eV": 45, "1 eV": 35, "1.25 eV": 32, "1.5 eV": 28, "2 eV": 24, "3 eV": 17, "5 eV": 8.0}, "colour_CIELAB": {"L*": 80, "a*": 0, "b*": 1, "C*": 1}, "sunlight_absorbed_by_an_opaque_piece_percent": 42, "daylight_through_a_10_nm_film_percent": 19, "width_of_hyperbolic_range_eV": 0.0, "absorption_of_a_small_sphere_in_water_um2_per_um3": {"400 to 700 nm": 12, "700 to 1350 nm": 4.5}, "mean_interband_ε2_from_800_to_2500_nm": 38}, "ground_state": {"method": "r²SCAN", "program": "dft", "energy_above_hull_meV_per_atom": 62, "magnetic_order": "none"}, "notes_on_the_results": {"notes": ["The free electrons' plasma energy is 2.76 eV (3.0 along a, 2.7 perpendicular to the ab plane and 2.5 along b). The plasmon is given for light polarised in the direction in which the crystal conducts best. That polarisation's ε₁ first rises through zero at 0.59 eV, but with an ε₂ of 62 that is too damped to count as a plasmon. The lowest zero that is sharp, or has little loss, is the plasmon at 12.94 eV.", "For light polarised in the direction in which the crystal conducts best, the ε₂ of the transitions between bands is already over 1 at 0.3 eV, the lowest energy that is looked at, so no onset is given. A clear window, in which it stays under 1 just above the plasmon, is looked for only where the plasmon lies under 5 eV.", "At 633 nm, by axis, ε is −1.4 + 27i nearly perpendicular to the bc plane, −0.82 + 24i along b and 5.7 + 22i at 9° from c. Depending on the polarisation, the reflectance runs from 52 to 59%, a contrast of 8 points by the unrounded values.", "The absorption of a small sphere of it in water has no strong, clear peak between 0.5 and 5 eV, but rises to 67 μm² per μm³ by 5 eV. The sphere's plasmon needs ε₁ near −3.5 and a small ε₂.", "From 1.70 eV to 2.90 eV, ε₁ is negative for one polarisation and positive for another, and that is the widest of several such stretches. But to count as hyperbolic it has to be larger in size than ε₂ in both, and no such range is 0.05 eV wide. Within that stretch it comes nearest at 2.20 eV, where ε is −4.8 + 26i at 12° from a and 3.9 + 22i at 24° from c.", "The remaining notes are on the crystal's structure and ground state.", "The crystal lies 62 meV per atom above another structure of this formula, one built by analogy with a form of NdGaAl, in space group P-6m2."]}, "run_times": {"this_property": ["r²SCAN single point with independent-particle optics (6 atoms, 400 k-points, 92 bands, k·p interpolation between the k-points): 67 s on 4 vCPUs (Intel Xeon)."]}}